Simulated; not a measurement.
{"formula": "Ti8Se3", "space_group": "C2/m", "property": "magnetic moments under pressure", "method": {"name": "r²SCAN, from cells of slightly less and more volume with the shape and atoms relaxed, at 0 K", "program": "dft", "known_error": "In our tests of r²SCAN on three strongly magnetic metals, the net moment's fall with pressure was within 12% of the measured one in two of them, but three times too small in YFe₂, and in 29 crystals whose d ln m/d ln V was 1 or more, another meta-GGA found no magnetic order in half, and typically differed by a factor of two in the rest."}, "notes": ["The remaining notes are on the crystal's structure and ground state.", "r²SCAN can give a metal moments that are too large, or that the real one lacks, and can choose the wrong order."], "caution": "The crystal's structure or ground state is in some doubt; see the notes after the results.", "values": {"log_moment_slope_with_log_volume": 5.95, "hydrostatic_bulk_modulus_GPa": 124}, "structure": {"cell": {"a": 25.517, "b": 3.438, "c": 19.644, "beta": 122.16}, "sites": [["Ti", "4i", 0.0096, 0, 0.4166], ["Ti", "4i", 0.0122, 0, 0.9252], ["Ti", "4i", 0.0622, 0, 0.7871], ["Ti", "4i", 0.1508, 0, 0.6946], ["Ti", "4i", 0.1659, 0, 0.3471], ["Ti", "4i", 0.202, 0, 0.9637], ["Ti", "4i", 0.2379, 0, 0.5427], ["Ti", "4i", 0.2756, 0, 0.8953], ["Ti", "4i", 0.2911, 0, 0.3712], ["Ti", "4i", 0.3024, 0, 0.7449], ["Ti", "4i", 0.3312, 0, 0.1598], ["Ti", "4i", 0.3732, 0, 0.5674], ["Ti", "4i", 0.4036, 0, 0.0858], ["Ti", "4i", 0.4251, 0, 0.9325], ["Ti", "4i", 0.4344, 0, 0.4465], ["Ti", "4i", 0.4543, 0, 0.783], ["Se", "4i", 0.0541, 0, 0.3241], ["Se", "4i", 0.1076, 0, 0.1844], ["Se", "4i", 0.1304, 0, 0.5352], ["Se", "4i", 0.1332, 0, 0.0311], ["Se", "4i", 0.2583, 0, 0.2204], ["Se", "4i", 0.4289, 0, 0.3091]], "relaxed_in": "r²SCAN", "starting_structure": "a measured one from the Crystallography Open Database"}, "ground_state": {"method": "r²SCAN", "program": "dft", "energy_above_hull_meV_per_atom": 0, "magnetic_order": "antiferromagnetic"}, "notes_on_the_results": {"notes": ["With 2% less and more volume (steps of 0.02 in ln V), and the shape and atoms relaxed, in the same magnetic order, the pressure changes by +2.60 and −2.36 GPa, which is a bulk modulus of 124 GPa. Each 1% of volume changes a by 0.34%, b by 0.31% and c by 0.35%, and the angles too.", "The integral of the spin density's size, which is 0.31 μB per atom, changes by −11.51% when squeezed and by +12.28% when stretched, so d ln m/d ln V is 5.95.", "The remaining notes are on the crystal's structure and ground state.", "In its magnetic order, a distortion shifts atoms by up to 0.01 Å, which is averaged out in the structure that is given."]}, "run_times": {"this_property": ["r²SCAN relaxation in a fixed cell, 9 runs (88 atoms, 72 k-points, spin-polarised): from 9.2 min (3 steps) to 17 min (5 steps) on 32 vCPUs (AMD EPYC), summing to 2.2 h."]}}